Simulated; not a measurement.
{"material": "amorphous Si₃₁As₂₄Se₄₅", "nominal_atomic_percent": {"As": 24.0, "Se": 45.0, "Si": 31.0}, "how_its_cells_were_made": "A learned potential (a NEP) cooled 6 melts of about 100 atoms (starting temperature 1200 K) at 0.7 K/ps, under 0.3 GPa, and another, PET-MAD, annealed them. VASP, in r²SCAN+rVV10 without spin, then relaxed each glass's atoms and volume at 0 K. The melts were cooled under a load, which was chosen to bring six trial glasses near their measured densities. So fast a quench leaves more disorder than a real glass has, and the composition may really crystallise or unmix.", "cell": "Number 3 of 6. One cell's values scatter about the glass's.", "atoms_in_the_cell": {"As": 24, "Se": 45, "Si": 31}, "structure": {"method": "A learned potential's quench, last relaxed in r²SCAN+rVV10 by our DFT code.", "cubic_cell_side_angstrom": 14.213, "positions_angstrom": {"As": [[3.99, 4.37, 11.71], [10.92, 13.53, 10.17], [3.38, 14.15, 6.03], [5.75, 11.63, 6.86], [0.52, 9.5, 8.67], [9.98, 14.21, 7.98], [3.66, 3.98, 5.34], [7.93, 3.37, 12.03], [7.4, 2.79, 4.76], [6.7, 2.36, 13.89], [13.87, 1.58, 11.64], [11.99, 11.48, 6.5], [9.08, 11.38, 11.93], [7.47, 12.11, 10.18], [0.49, 5.27, 8.74], [3.44, 8.56, 2.52], [3.87, 11.4, 8.48], [2.07, 11.41, 5.14], [6.6, 1.58, 6.8], [7.66, 3.08, 8.41], [6.3, 6.01, 6.32], [1.71, 8.94, 10.59], [4.03, 8.05, 6.33], [2.48, 9.9, 7.02]], "Se": [[8.63, 12.26, 5.15], [8.84, 0.75, 2.24], [6.69, 6.31, 13.6], [5.07, 8.71, 4.3], [0.16, 8.12, 13.4], [1.65, 14.08, 2.34], [11.52, 9.83, 0.25], [0.95, 6.9, 5.72], [5.01, 1.5, 2.51], [13.36, 7.31, 2.62], [10.26, 1.35, 13.17], [10.6, 9.33, 3.95], [8.14, 12.42, 13.9], [2.75, 6.11, 8.72], [7.0, 9.41, 1.77], [7.98, 9.25, 12.37], [1.83, 3.58, 2.07], [6.82, 6.42, 10.01], [12.38, 10.57, 10.87], [8.27, 4.86, 5.51], [2.95, 1.1, 13.57], [8.8, 10.62, 8.77], [5.57, 5.23, 2.38], [1.84, 11.16, 11.58], [12.86, 2.38, 8.13], [12.11, 2.15, 1.95], [11.15, 4.0, 10.59], [5.04, 12.36, 2.85], [5.06, 9.54, 9.5], [11.68, 12.71, 2.77], [0.34, 5.65, 11.12], [13.54, 13.67, 12.8], [13.9, 3.7, 5.09], [3.04, 2.28, 8.58], [10.79, 1.47, 5.28], [11.1, 7.41, 11.57], [12.53, 4.47, 13.77], [5.35, 0.68, 11.03], [0.03, 13.22, 9.13], [14.06, 14.04, 5.47], [9.22, 4.43, 1.38], [11.84, 7.56, 7.21], [4.7, 10.88, 13.78], [7.62, 7.94, 7.04], [0.49, 10.82, 1.79]], "Si": [[9.73, 12.0, 7.2], [12.36, 5.53, 11.74], [10.01, 2.3, 1.04], [10.71, 11.55, 4.5], [14.09, 7.39, 7.71], [2.91, 1.63, 1.57], [4.27, 2.07, 6.63], [1.75, 0.63, 4.49], [5.31, 3.42, 3.73], [14.13, 8.49, 4.45], [5.79, 9.28, 7.35], [10.93, 0.61, 3.16], [8.67, 14.17, 9.92], [6.98, 4.47, 0.74], [1.73, 2.99, 4.3], [12.79, 0.7, 9.7], [7.26, 1.8, 10.38], [12.98, 1.74, 5.92], [12.15, 9.25, 5.65], [6.12, 4.86, 8.48], [1.63, 9.8, 3.5], [12.45, 9.01, 12.54], [11.9, 2.74, 12.38], [13.47, 9.01, 1.1], [6.28, 5.04, 11.74], [4.88, 10.32, 1.77], [3.98, 4.24, 9.31], [6.95, 10.47, 13.97], [4.33, 12.18, 5.0], [4.7, 2.26, 12.58], [14.07, 12.15, 11.16]]}}, "density": {"method": "The volume that VASP's r²SCAN+rVV10 gave after the learned potential's quench.", "known_error": "It was about 4% under the measured density in 32 chalcogenide glasses and films.", "g_per_cm3": 3.6}, "thermal_conductivity": {"method": "Calculated by the harmonic theory of Allen and Feldman, in r²SCAN+rVV10 without spin, by our plane-wave PAW DFT code. That relaxed the cell's atoms again at its volume, to 0.003 eV/Å, and found its force constants by perturbation theory, at 300 eV and Γ. They were interpolated to 4×4×4 wavevectors, with the long-ranged forces of the Born charges. A mode's diffusivity sums its couplings to the others by the heat flux, and we gave that sum's delta function a Gaussian's standard deviation of 0.54 meV, which is four spacings of the lower half of the modes. The modes have Bose–Einstein statistics, and the structure is frozen at every temperature. Anharmonicity, the long free paths of sound waves, any electrons' heat and a film's interfaces are left out.", "known_error": "It usually reads low, and it failed its check on changes. For about 35 chalcogenide glasses and films at room temperature, it gave a median of about 0.75 of the measured value, and 0.6 to 1.15 for eight in ten. Most bulk selenides read about 0.7, as did Ge₂Sb₂Te₅, the best-measured film, while one laboratory's films and two Te-rich glasses mostly read high. It followed the changes among bulk Ge–Ga–Se glasses, but among like tellurides it did worse than assuming none. Other temperatures are unchecked, and many such glasses soften or crystallise below 600 K.", "at_300_k_w_per_m_k": 0.174, "along_x_y_and_z_at_300_k_w_per_m_k": [0.132, 0.154, 0.235], "by_temperature_w_per_m_k": {"100 K": 0.143, "150 K": 0.157, "200 K": 0.166, "250 K": 0.171, "300 K": 0.174, "400 K": 0.177, "500 K": 0.179, "600 K": 0.18}}, "dielectric_response": {"method": "Perturbation theory in r²SCAN+rVV10 by our DFT code, on one shifted k-point, with the ions' part from the harmonic modes at Γ. One soft mode can dominate that part in a cell.", "known_error": "These weren't checked against measurements, and defect levels in a quenched cell's gap can inflate them. In 99 chalcogenide cells the electronic constant was a median 6% above that of a method in VASP, and the static one 9%.", "electronic_dielectric_constant": 6.32, "static_dielectric_constant": 7.96, "mean_born_charges_e": {"As": -0.11, "Se": -1.28, "Si": 1.94}}, "run_times": ["r²SCAN+rVV10 relaxation, perturbation theory with a field and Allen–Feldman sums in our DFT code (100 atoms): 971 s on 16 vCPUs (AMD EPYC)."]}